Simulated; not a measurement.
{"conductor": "TiSi2 (C54)", "space_group": "Fddd", "boundary": "(313) twin boundary", "disorientation_deg": 61, "series": ["The resistance of grain boundaries in TiSi2 (C54): twins by 180° about the boundary's normal", "The resistance of the (313) twin boundary in C54 conductors"], "method": "Landauer transmission at zero bias between two semi-infinite perfect crystals, from plane-wave PAW DFT in our DFT code, in r²SCAN, PBEsol and LAK (the meta-GGA of Lebeda, Aschebrock and Kümmel), all on one structure. The junction's potential comes from a slab of 216 atoms, with about 15 Å or more of each crystal, k-points that span 38 Å or more, a Gaussian smearing of 0.1 eV and no search for lower electronic states. The program then solved that slab again with Fermi–Dirac occupations at 300 K, on k-points that it chose for an error of 1% in the resistance (240 inequivalent ones in r²SCAN, where the table of runs counts the first run's). Each crystal's potential comes from a bulk run of its own. The plane waves fade out smoothly around 360 eV in r²SCAN, 330 eV in PBEsol and 570 eV in LAK. The conductance per area, G, is averaged over the electrons' energies at 300 K, with the atoms at rest, and is summed over 469 inequivalent k-points in r²SCAN, which the program refined. With G₁ and G₂ the perfect crystals' ballistic conductances, the specific resistance is 1/G − (1/G₁ + 1/G₂)/2, a formula that takes the arriving electrons' directions to be randomised. 1 fΩ m² is 10⁻¹⁵ Ω m².", "structure_found_by": "The clean boundary is flat, ordered and at 0 K. 2,737 trials on interatomic potentials, ranked by the learned potential PET-MAD, proposed its forms, at the crystal's own composition. r²SCAN relaxed the best in a periodic bicrystal, whose boundaries are about 13 Å apart, and this is the lowest that ended soundly, or the simplest that ties with it. It was then set between two perfect crystals at r²SCAN's lattice, which were held at the offset of that bicrystal's grains, and r²SCAN relaxed the 19 Å between them again, in a slab with about 7 Å or more of each.", "tests": "On 15 ordered grain boundaries in 11 conductors, 25 Å of each crystal in the slab changed the resistance by at most 0.5%. Relaxing a region about 10 Å thicker around each of those boundaries changed its resistance by at most 2%. As a second code, SIESTA with TBtrans repeated 200 of our smaller ordered boundaries in PBEsol, on the same structures and by the same formula. Of those, 95 had a guest, and 183 were drawn at random. It gave no result on 2 more. Our DFT code's whole resistance differed from SIESTA's by a median 1.3%, and by at most 20%.", "lab_check": "We found no usable measurement of the resistance of a boundary or fault in such a compound. On elemental metals' clean boundaries this method missed its lab check, as in earlier studies, since real polycrystals resisted up to several times as much.", "results": {"r²SCAN": {"specific_resistance_fOhm_m2": 1.79, "conductance_per_fOhm_m2": 0.2983, "perfect_crystal's_ballistic_conductance_per_fOhm_m2": 0.64, "percent_of_channels_reflected": 53.4, "program's_estimate_of_the_k_sum's_error_in_the_conductance_percent": 0.7}, "PBEsol": {"specific_resistance_fOhm_m2": 1.8, "conductance_per_fOhm_m2": 0.2979, "perfect_crystal's_ballistic_conductance_per_fOhm_m2": 0.64, "percent_of_channels_reflected": 53.5, "program's_estimate_of_the_k_sum's_error_in_the_conductance_percent": 0.7}, "LAK": {"specific_resistance_fOhm_m2": 1.77, "conductance_per_fOhm_m2": 0.3009, "perfect_crystal's_ballistic_conductance_per_fOhm_m2": 0.645, "percent_of_channels_reflected": 53.3, "program's_estimate_of_the_k_sum's_error_in_the_conductance_percent": 0.7}}, "range_across_methods_as_percent_of_their_mean": 1.3, "resistivity_that_one_such_boundary_across_a_line_every_10_nm_would_add_uOhm_cm": {"r²SCAN": 17.9, "PBEsol": 18.0, "LAK": 17.7}, "copper_calculated_likewise": {"boundary": "Σ5 (210)[001] symmetric tilt boundary", "specific_resistance_fOhm_m2": {"r²SCAN": 0.142, "PBEsol": 0.14, "LAK": 0.146}, "this_boundary's_over_that": {"r²SCAN": 13, "PBEsol": 13, "LAK": 12}}, "the_boundary": {"about": "In r²SCAN, for the clean boundary in the periodic bicrystal. A bond joins unlike atoms within 3.47 Å. An atom is disturbed if its neighbours lie, as a root mean square, over a tenth of the shortest bond from their places in either grain.", "lattice_constants_A": [4.779, 8.228, 8.521], "energy_J_m2": 1.348, "excess_volume_A3_per_A2": 0.15, "repeat's_area_A2": 61.1, "the_boundary's_plane_is": "no mirror or glide plane", "disturbed_atoms_per_nm2": 36.0, "net_bonds_missing_per_nm2": 11.4, "shortest_distances_A": {"bicrystal": {"Si–Si": 2.32, "Si–Ti": 2.4, "Ti–Ti": 3.01}, "bulk": {"Si–Si": 2.52, "Si–Ti": 2.55, "Ti–Ti": 3.19}}}, "its_electrons": {"method": "r²SCAN", "percent_reflected_at_0.15_eV_below_the_Fermi_level_at_it_and_0.15_eV_above": [54, 54, 51], "least_and_most_Bader_charge_e": {"between_the_crystals": {"Si": [-1.02, -0.38], "Ti": [1.17, 1.26]}, "in_the_lower_crystal": {"Ti": 1.25, "Si": -0.62}}}, "structure": {"repeat_in_the_plane_A": [[4.885, 0.0, 0.0], [-1.1688, 12.5167, 0.0]], "lower_crystal": {"fills_the_heights_below_A": 3.705, "vectors_A": [[-4.885, 0.0, 0.0], [1.1688, -12.5167, 0.0], [1.1688, -4.4036, 1.37]], "atoms_A": [["Ti", -3.133, 12.7, 11.522], ["Ti", -1.859, 11.019, 9.125], ["Si", -0.585, 8.019, 6.505], ["Si", -0.585, 10.656, 6.95], ["Si", -1.859, 8.281, 8.662], ["Si", -1.859, 13.757, 9.587]]}, "atoms_between_A": [["Si", 3.134, 4.306, 3.763], ["Si", 0.676, 6.329, 4.113], ["Si", 3.121, 6.949, 4.22], ["Si", 0.689, 8.966, 4.55], ["Ti", 3.13, 9.678, 4.676], ["Ti", 0.689, 11.708, 5.008], ["Si", 3.134, 12.41, 5.114], ["Si", 1.855, 1.939, 5.467], ["Si", 4.302, 2.544, 5.565], ["Si", 1.857, 4.579, 5.914], ["Ti", 4.297, 5.291, 6.076], ["Ti", 1.846, 7.298, 6.416], ["Si", -0.594, 8.02, 6.514], ["Si", 1.853, 10.029, 6.847], ["Si", -0.596, 10.644, 6.937], ["Si", 3.03, 0.164, 7.238], ["Ti", 0.579, 0.868, 7.39], ["Ti", 3.047, 2.906, 7.727], ["Si", 0.604, 3.61, 7.841], ["Si", 2.978, 5.653, 8.252], ["Si", 0.544, 6.259, 8.381], ["Si", 3.024, 8.265, 8.68], ["Ti", 0.581, 8.981, 8.793], ["Ti", 3.038, 11.024, 9.127], ["Si", 0.605, 11.726, 9.173], ["Si", 4.156, 1.22, 9.559], ["Si", 1.709, 1.833, 9.563], ["Si", 4.242, 3.985, 9.943], ["Ti", 1.755, 4.631, 10.283], ["Ti", 4.193, 6.591, 10.659], ["Si", 1.758, 7.376, 10.684], ["Si", -0.786, 9.339, 10.902], ["Si", 1.595, 10.006, 11.002], ["Si", -0.629, 12.089, 11.314], ["Si", 2.975, 2.76, 11.507], ["Ti", 2.942, 0.164, 11.615], ["Ti", 0.536, 2.221, 11.724], ["Si", 0.486, 4.948, 12.711], ["Si", 2.946, 5.603, 12.775], ["Si", 2.918, 10.74, 12.823], ["Si", 0.525, 7.661, 12.895], ["Ti", 2.976, 8.297, 12.945], ["Ti", 2.979, 2.188, 13.885], ["Ti", 0.45, 0.159, 14.02], ["Si", 0.525, 2.784, 14.049], ["Si", 1.7, 12.14, 14.319], ["Si", -0.719, 9.93, 14.614], ["Si", 1.584, 9.344, 14.699], ["Ti", 1.746, 6.431, 14.961], ["Si", 4.192, 7.141, 14.995], ["Ti", 4.205, 4.535, 15.398], ["Si", 1.807, 3.854, 15.697], ["Si", 4.147, 1.779, 16.036], ["Si", 1.697, 1.197, 16.073], ["Si", 3.038, 11.673, 16.387], ["Ti", 0.588, 10.951, 16.453], ["Ti", 3.029, 8.905, 16.748], ["Si", 0.585, 8.177, 16.877], ["Si", 2.997, 6.163, 17.242], ["Si", 0.555, 5.559, 17.379], ["Si", 3.052, 3.532, 17.802], ["Ti", 0.606, 2.835, 17.892], ["Ti", 3.027, 0.792, 18.218], ["Si", 0.589, 0.093, 18.361], ["Si", 1.845, 10.563, 18.643], ["Si", -0.6, 9.964, 18.733], ["Si", 1.863, 7.951, 19.077], ["Ti", -0.584, 7.231, 19.177], ["Ti", 1.864, 5.218, 19.546], ["Si", 4.31, 4.509, 19.706], ["Si", 1.865, 2.462, 20.052], ["Si", 4.307, 1.861, 20.142], ["Si", 0.69, 12.338, 20.488], ["Ti", 3.128, 11.627, 20.576], ["Ti", 0.688, 9.601, 20.911], ["Si", 3.132, 8.893, 21.035], ["Si", 0.683, 6.874, 21.376], ["Si", 3.126, 6.265, 21.491], ["Si", 0.699, 4.229, 21.848], ["Ti", 3.141, 3.532, 21.962], ["Ti", 0.694, 1.494, 22.309], ["Si", 3.138, 0.79, 22.425], ["Si", -0.482, 11.275, 22.756], ["Si", 1.96, 10.661, 22.854]], "upper_crystal": {"fills_the_heights_above_A": 23.03, "vectors_A": [[4.885, 0.0, 0.0], [-1.1688, 12.5167, 0.0], [-1.1688, 4.4036, 1.37]], "atoms_A": [["Ti", 6.849, -0.183, 24.691], ["Ti", 5.575, 1.498, 22.294], ["Si", 4.302, 4.498, 19.674], ["Si", 4.302, 1.861, 20.119], ["Si", 5.575, 4.236, 21.832], ["Si", 5.575, -1.24, 22.756]]}}, "run_times": ["r²SCAN relaxation between two leads, in our DFT code (146 atoms): 11 s on one H200.", "r²SCAN transmission in our DFT code (216 atoms): 432 s on one H200.", "PBEsol transmission in our DFT code (216 atoms): 362 s on one H200.", "LAK transmission in our DFT code (216 atoms): 1,830 s on one H200."]}